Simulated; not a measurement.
{"material": "GaN with Ca on 8.33% of the cation sites and Si on 8.33% of the cation sites, as a (0001) film at +2% biaxial strain", "series": ["GaN with 4 X on cation sites and 4 Si on cation sites, in a cell of 48 formula units, as a film at +2% strain: the element X changes", "GaN with 4 Ca on cation sites and 4 X on cation sites, in a cell of 48 formula units, as a film at +2% strain: the element X changes", "GaN with 4 Ca on cation sites and 4 Si on cation sites, in a cell of 48 formula units, as a film: the strain changes", "GaN with n Ca on cation sites and n Si on cation sites, in a cell of 48 formula units, as a film at +2% strain: the number n changes"], "method": "Plane-wave PAW DFT in our DFT code, with static nuclei, in a neutral periodic cell of 48 formula units, Ga40Ca4Si4N48. Structures were searched with the learned potential PET-MAD, which also proposed the steps, and relaxed on r²SCAN+rVV10's forces at the k-point (¼, ¼, ¼). Values in r²SCAN, PBEsol and LDA are each relaxed again in that functional, on its own lattice, and HSE06's are single points on the r²SCAN+rVV10 structures. Energies, gaps and charges are taken on four k-points that include Γ, after a search for lower electronic states, which also tries spin in the main method, and in the others if the gap is narrow. A gap is between the last filled and the first empty level there, a defect's included. The smooth cutoff is centred at 570 eV, or 510 eV in HSE06. The film is a bulk cell with no surfaces, whose plane is held at this strain from the same composition's stress-free wurtzite phase (positive is tensile). Its height is free. The cations are in one fixed quasi-random arrangement. Coordinations are Hoppe's effective ones, with their weighted bond lengths. The layered structure is the wurtzite's own cell, relaxed with each column's mean buckling held at zero, so it needn't be a minimum. Two cells' levels are lined up by the mean electrostatic potential at their N atoms. There is no vibrational, surface or interface energy.", "known_errors": ["The checks against measurements give mean differences, for r²SCAN+rVV10 unless another method is named. Our marks were set beforehand. A value's is in brackets, and changes between compositions or stresses have to be within 50% of their size, with 80% going the right way.", "The lattice constant a, against AlScN and GaScN films: 0.8% off on 13 values (mark 1%); the changes are 31% off; 9 of 9 go the right way. This met our marks.", "The ratio c/a, against AlScN, AlBN, GaScN and ZnMgO films: 0.9% off on 20 values (mark 1.5%); the changes are 33% off; 12 of 12 go the right way. This met our marks.", "The HSE06 gap, against AlScN, AlBN, AlYN and ZnMgO films: 12% off on 13 values (mark 10%); the changes are 39% off; 7 of 8 go the right way. This missed our marks.", "The dopant's share past which rock salt is lower than wurtzite, against where it first appears in films: 33% off on 4 values (mark 25%). This missed our marks. It's 49% against 35 to 40% in AlScN, 37% against 58% in ZnMgO, and 19% against 30% in AlCrN.", "Other dopants weren't checked, nor the effects of vacancies or strain.", "VASP's r²SCAN+rVV10 differs by 1% on 7 energies (of 339 meV per formula unit on average).", "In undoped crystals, on 33 energies (of 350 meV per formula unit on average), the differences from the RPA are 3% for r²SCAN+rVV10, 5% for r²SCAN, 9% for PBEsol, 6% for LDA and 4% for HSE06.", "A doped cell's stress-free phases are searched twice, the second time harder. So a lower form may remain.", "Another quasi-random arrangement of the dopants changed 36 energies between phases by 5% on average, and 27 meV per formula unit at most."], "energy_over_the_wurtzite_phase_meV_per_formula_unit": {"layered hexagonal (held flat)": {"r²SCAN+rVV10": 447.4, "r²SCAN": 449.4, "PBEsol": 418.0, "LDA": 432.3, "HSE06": 458.8, "methods_agree_on_the_sign": "yes"}}, "lowest_of_these": {"r²SCAN+rVV10": "wurtzite", "r²SCAN": "wurtzite", "PBEsol": "wurtzite", "LDA": "wurtzite", "HSE06": "wurtzite"}, "changes": {"from": "GaN with Ca on 8.33% of the cation sites and Si on 8.33% of the cation sites, as a (0001) film at 0% biaxial strain", "the layered hexagonal (held flat) phase's energy over the wurtzite phase's, in meV per formula unit": {"r²SCAN+rVV10": -99.9, "r²SCAN": -91.1, "PBEsol": -97.4, "LDA": -104.1, "HSE06": -93.6, "methods_agree_on_the_sign": "yes"}, "the wurtzite phase's gap, in eV": {"r²SCAN+rVV10": -0.14, "r²SCAN": -0.15, "PBEsol": -0.13, "LDA": -0.13, "HSE06": -0.15, "methods_agree_on_the_sign": "yes"}, "the wurtzite phase's last filled and first empty levels, in eV": {"HSE06": [-0.03, -0.18]}}, "phases": {"wurtzite": {"search": "PET-MAD relaxed 17 starts, of which 17 kept this phase, and r²SCAN+rVV10 refined 1.", "r²SCAN+rVV10": {"a_A": 3.265, "c_A": 5.147, "c_over_a": 1.576, "mean_u": 0.3822, "least_and_most_buckling_of_a_column_A": [0.43, 0.74], "volume_per_cation_site_A3": 23.76, "by_element": {"Ga": {"coordination": 3.9, "bond_A": 1.961, "bader_charge_e": 1.65}, "Ca": {"coordination": 4.0, "bond_A": 2.254, "bader_charge_e": 1.45}, "Si": {"coordination": 3.9, "bond_A": 1.802, "bader_charge_e": 3.1}, "N": {"coordination": 3.6, "bond_A": 1.944, "bader_charge_e": -1.75}}, "mean_stress_in_the_plane_GPa": 7.1}, "r²SCAN": {"a_A": 3.273, "c_A": 5.159}, "PBEsol": {"a_A": 3.27, "c_A": 5.155}, "LDA": {"a_A": 3.24, "c_A": 5.108}, "gap_eV": {"r²SCAN+rVV10": 1.88, "r²SCAN": 1.87, "PBEsol": 1.43, "LDA": 1.65, "HSE06": 2.79}}, "layered hexagonal (held flat)": {"r²SCAN+rVV10": {"a_A": 3.265, "c_A": 4.809, "c_over_a": 1.473, "mean_u": 0.5, "least_and_most_buckling_of_a_column_A": [0.0, 0.0], "volume_per_cation_site_A3": 22.2, "by_element": {"Ga": {"coordination": 3.3, "bond_A": 1.898, "bader_charge_e": 1.69}, "Ca": {"coordination": 4.3, "bond_A": 2.198, "bader_charge_e": 1.4}, "Si": {"coordination": 3.8, "bond_A": 1.789, "bader_charge_e": 3.12}, "N": {"coordination": 3.2, "bond_A": 1.891, "bader_charge_e": -1.78}}, "mean_stress_in_the_plane_GPa": -10.2}, "r²SCAN": {"a_A": 3.273, "c_A": 4.852}, "PBEsol": {"a_A": 3.27, "c_A": 4.807}, "LDA": {"a_A": 3.24, "c_A": 4.756}, "gap_eV": {"r²SCAN+rVV10": 1.91, "r²SCAN": 1.87, "PBEsol": 1.45, "LDA": 1.71, "HSE06": 2.73}, "last_filled_and_first_empty_levels'_shifts_from_the_wurtzite_phase_eV": {"HSE06": [0.34, 0.28]}}}, "r²SCAN+rVV10_structure_of_the_wurtzite_phase": {"cell_A": [[9.795, 0.0, 0.0], [0.0, 11.31, 0.0], [0.0, 0.0, 10.294]], "fractional_positions": {"Ga": "0.0000 0.9978 0.0005; 0.1658 0.2487 0.9961; 0.0003 0.1688 0.2495; 0.1622 0.4141 0.2513; 0.9991 0.9995 0.5011; 0.1672 0.2538 0.5018; 0.9969 0.1682 0.7499; 0.1656 0.4139 0.7443; 0.0019 0.4984 0.9971; 0.1697 0.7480 0.0045; 0.9971 0.6618 0.2524; 0.1648 0.9153 0.2498; 0.0004 0.5013 0.5019; 0.1522 0.7511 0.5000; 0.9983 0.6676 0.7515; 0.1604 0.9177 0.7560; 0.3319 0.9952 0.9983; 0.4999 0.2567 0.0039; 0.3316 0.1710 0.2468; 0.4977 0.4176 0.2497; 0.4952 0.2504 0.4984; 0.3331 0.1588 0.7535; 0.3295 0.5017 0.0082; 0.4968 0.7411 0.0034; 0.5072 0.9224 0.2518; 0.5129 0.7490 0.4955; 0.4992 0.9128 0.7532; 0.8322 0.2594 0.9969; 0.6658 0.1694 0.2542; 0.6690 0.9983 0.5060; 0.8339 0.2489 0.4983; 0.6667 0.1699 0.7454; 0.8366 0.4200 0.7473; 0.6695 0.5023 0.0017; 0.8353 0.7467 0.9990; 0.8295 0.9202 0.2560; 0.6694 0.5024 0.4970; 0.8352 0.7514 0.5009; 0.6748 0.6696 0.7473; 0.8410 0.9136 0.7492", "Ca": "0.3333 0.0023 0.4964; 0.5024 0.4119 0.7508; 0.3328 0.6710 0.7436; 0.6684 0.0048 0.9817", "Si": "0.3343 0.6582 0.2561; 0.3273 0.4965 0.4952; 0.8357 0.4185 0.2525; 0.6700 0.6620 0.2540", "N": "0.9966 0.0007 0.1910; 0.1636 0.2526 0.1863; 0.0008 0.1691 0.4388; 0.1717 0.4251 0.4383; 0.9995 0.0057 0.6905; 0.1649 0.2469 0.6921; 0.9957 0.1678 0.9424; 0.1684 0.4160 0.9395; 0.9866 0.4923 0.1946; 0.1812 0.7370 0.2015; 0.9939 0.6617 0.4382; 0.1443 0.9053 0.4309; 0.0019 0.4998 0.6899; 0.1419 0.7618 0.6835; 0.0036 0.6628 0.9471; 0.1640 0.9139 0.9502; 0.3345 0.9984 0.1949; 0.5016 0.2531 0.1947; 0.3290 0.1925 0.4285; 0.4890 0.4282 0.4427; 0.3292 0.9933 0.7145; 0.4959 0.2247 0.6795; 0.3348 0.1673 0.9464; 0.4982 0.4253 0.9747; 0.3272 0.5087 0.2029; 0.5029 0.7225 0.2043; 0.3328 0.6514 0.4318; 0.5220 0.9047 0.4330; 0.3144 0.4894 0.6574; 0.5262 0.7575 0.6775; 0.3304 0.6621 0.9620; 0.4808 0.8979 0.9422; 0.6704 0.0054 0.2018; 0.8314 0.2696 0.1943; 0.6667 0.1692 0.4428; 0.8351 0.4159 0.4247; 0.6718 0.9998 0.7006; 0.8346 0.2550 0.6863; 0.6657 0.1995 0.9303; 0.8356 0.4238 0.9390; 0.6852 0.5065 0.2034; 0.8176 0.7424 0.1957; 0.6737 0.6632 0.4238; 0.8339 0.9168 0.4451; 0.6891 0.5111 0.6786; 0.8373 0.7500 0.6885; 0.6676 0.6654 0.9416; 0.8571 0.9015 0.9346"}}, "run_times": ["one phase's search with PET-MAD, and its r²SCAN+rVV10 relaxations in our DFT code, 2 runs (96 atoms): 148 to 157 s each on 8 vCPUs (AMD EPYC).", "one phase's r²SCAN+rVV10 relaxations in our DFT code as a clamped film, with starts and steps from PET-MAD (96 atoms): 125 s on 8 vCPUs (AMD EPYC).", "one route's r²SCAN+rVV10 relaxations and elastic bands in our DFT code, with starts and steps from PET-MAD (96 atoms): 748 s on 8 vCPUs (AMD EPYC 9755).", "r²SCAN+rVV10 single points in our DFT code, with a search for lower electronic states and Bader charges (96 atoms): 412 s on 8 vCPUs (AMD EPYC 9755).", "the phases, bands and saddle relaxed again in r²SCAN, in our DFT code, with steps from PET-MAD (96 atoms): 565 s on 8 vCPUs (AMD EPYC 9755).", "r²SCAN single points in our DFT code, with a search for lower electronic states (96 atoms): 113 s on 8 vCPUs (AMD EPYC 9755).", "the phases, bands and saddle relaxed again in PBEsol, in our DFT code, with steps from PET-MAD (96 atoms): 410 s on 8 vCPUs (AMD EPYC 9755).", "PBEsol single points in our DFT code, with a search for lower electronic states (96 atoms): 73 s on 8 vCPUs (AMD EPYC 9755).", "the phases, bands and saddle relaxed again in LDA, in our DFT code, with steps from PET-MAD (96 atoms): 429 s on 8 vCPUs (AMD EPYC 9755).", "LDA single points in our DFT code, with a search for lower electronic states (96 atoms): 60 s on 8 vCPUs (AMD EPYC 9755).", "HSE06 single points in our DFT code, with a search for lower electronic states (96 atoms): 31 s on one H100."]}